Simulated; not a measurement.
{"formula": "Mg3Fe2O7", "space_group": "Cmc2_1", "property": "relaxed structure and formation energy", "method": {"name": "r²SCAN+U (U = 2.5 eV on Fe)", "program": "dft", "known_error": "On oxides and halides with a U in our tests, it missed measured formation enthalpies by 0.03 eV per atom and volumes by 1% on average. Its competing phases and elements may have used any of our builds. Put on one zero, their energies agreed within 0.13 meV per atom in nine of ten, but about one magnetic run in fifty ended in another state."}, "notes": ["A learned potential took the relaxation's first steps, and DFT finished it. No distortion of lower symmetry was looked for, except any that an order of spins or orbitals brings, so the crystal may be unstable against one.", "The hull is built from a list of measured and predicted phases of these elements, in the same method. Most of those were relaxed by a learned potential and then loosely by DFT, which in a few left the potential's cell as it was.", "The energies of the metals with a U, and of O₂, F₂ and Cl₂, each have a shift that is fitted to measured formation enthalpies.", "A label such as Mg1 counts that element's sites, in the structure's order.", "The formation energy is relative to hcp Mg, Fe's fitted energy and O₂'s fitted energy.", "Our list of phases has no other structure of this formula, so none was compared.", "Its gap is called direct or indirect in the zone of the magnetic cell, which is twice as large as the crystal's primitive cell and folds its bands.", "In our tests on oxides, the gap in r²SCAN with a U missed measured ones by 0.5 eV on average, and was about as often too wide as too narrow.", "r²SCAN+U can choose the wrong magnetic order, or give one to a crystal that really has none."], "caution": "Some of these results are doubtful; see the notes after them.", "structure": {"cell": {"a": 17.212, "b": 5.037, "c": 5.397}, "sites": [["Mg", "4a", 0, 0.2392, 0], ["Mg", "8b", 0.1912, 0.2436, 0.1574], ["Fe", "8b", 0.1047, 0.248, 0.579], ["O", "4a", 0, 0.378, 0.6278], ["O", "8b", 0.0783, 0.0613, 0.2384], ["O", "8b", 0.1324, 0.4535, 0.8868], ["O", "8b", 0.2056, 0.129, 0.528]], "relaxed_in": "r²SCAN+U (U = 2.5 eV on Fe)", "before_relaxation": {"source": "a calculated one from the Alexandria database", "space_group": "Cmc2_1", "cell": {"a": 17.577, "b": 5.12, "c": 5.407}, "sites": [["Mg", "4a", 0, 0.2354, 0], ["Mg", "8b", 0.1923, 0.2413, 0.1468], ["Fe", "8b", 0.1044, 0.2503, 0.5691], ["O", "4a", 0, 0.3791, 0.6261], ["O", "8b", 0.0781, 0.0644, 0.2426], ["O", "8b", 0.1341, 0.448, 0.8726], ["O", "8b", 0.2061, 0.1289, 0.5178]]}}, "values": {"formation_energy_eV_per_atom": -2.144, "energy_above_hull_meV_per_atom": 103, "band_gap_eV": 0.53, "gap_is_direct": false, "least_direct_gap_eV": 0.55, "density_g_per_cm3": 4.21, "volume_Å3_per_atom": 9.75, "magnetic_order": "antiferromagnetic", "kind_of_order_is_decided_in_this_method": true, "net_moment_μB_per_formula_unit": 0.0, "dimensions_of_bonding": 3, "is_polar": true, "nearest_neighbours_Å": {"Fe–O": 1.84, "Mg–O": 2.01}, "neighbours": {"Mg1": "8 O (4 at 2.05 to 2.13 and 4 at 2.47 to 2.59 Å)", "Mg2": "6 O at 2.01 to 2.21 Å [MgO₆ octahedron, angles 73 to 112°]", "Fe": "6 O at 1.84 to 2.11 Å [FeO₆ octahedron, uneven bonds, angles 86 to 96°]", "O1": "2 Fe at 1.94 Å and 2 Mg at 2.05 and 2.13 Å", "O2": "2 Fe at 1.84 and 2.11 Å and 3 Mg (1 at 2.07, 1 at 2.19 and 1 at 2.47 Å)", "O3": "2 Fe at 1.89 and 2.01 Å and 3 Mg (1 at 2.07, 1 at 2.21 and 1 at 2.59 Å)", "O4": "1 Fe at 1.86 Å and 3 Mg (1 at 2.01, 1 at 2.02 and 1 at 2.10 Å)"}, "shortest_distances_of_other_pairs_Å": {"Mg–Fe": 2.72, "Mg–Mg": 3.23, "Fe–Fe": 3.6}, "lowest_mixture_of_other_formulas": [{"formula": "MgFe2O4", "space_group": "P4_122", "share_of_atoms": 0.583, "formation_energy_eV_per_atom": -2.111, "structure_is_from": "the Materials Project"}, {"formula": "MgO", "space_group": "Fm-3m", "share_of_atoms": 0.333, "formation_energy_eV_per_atom": -3.047, "structure_is_from": "the Materials Project"}, {"formula": "O2", "share_of_atoms": 0.083}], "energy_above_that_mixture_meV_per_atom": 103}, "notes_on_the_results": {"notes": ["Through its 8 O, Mg1 shares faces with 2 Fe, edges with 4 Mg and 4 Fe, and corners with 6 Mg and 2 Fe. Through its 6 O, Mg2 shares a face with 1 Fe, edges with 1 Mg and 2 Fe, and corners with 10 Mg (Mg–O–Mg 107 to 149°) and 2 Fe. Through its 6 O, Fe shares faces with 2 Mg, edges with 4 Mg, and corners with 3 Mg and 5 Fe (Fe–O–Fe 137 to 143°).", "The relaxed crystal is itself among the listed phases, one from Alexandria.", "Occupations of the d shells' natural orbitals, out of 1 for each spin, with U = 2.5 eV on Fe: Fe, majority 1.00 × 2, 0.99, 0.96, 0.74 and minority 0.38, 0.29, 0.17, 0.16, 0.13.", "The electrons with a U may settle in several states, and this is the lowest that a search found in this cell."]}, "run_times": {"relaxation_and_ground_state": ["The learned potential PET-OMat, first guess at the structure, which DFT may not use (24 atoms): 7 s on 4 vCPUs (Intel Xeon).", "r²SCAN+U single point, 16 runs: from 17 s (24 atoms, 36 k-points, spin-polarised) to 6.7 min (48 atoms, 36 k-points, spin-polarised, light settings) on 4 vCPUs, summing to 36 min.", "r²SCAN+U single point, 16 runs (spin-polarised): from 9 s (24 atoms, 36 k-points) to 2.2 min (48 atoms, 50 k-points, light settings) on 16 vCPUs, summing to 8.2 min.", "r²SCAN+U search for the lowest filling of the orbitals (24 atoms, 15 k-points, spin-polarised, light settings): 2.5 min on 4 vCPUs (Intel Xeon 6975P-C).", "r²SCAN+U search for the lowest filling of the orbitals (48 atoms, 9 k-points, spin-polarised, light settings): 13 s on 16 vCPUs (Intel Xeon).", "r²SCAN+U relaxation, 2 runs (spin-polarised): 92 s (24 atoms, 200 k-points, 9 steps) and 1.7 min (48 atoms, 45 k-points, 6 steps) on 16 vCPUs.", "r²SCAN+U relaxation, 3 runs (48 atoms, spin-polarised): from 6 s (36 k-points, 6 steps) to 7 s (45 k-points, 6 steps) on one H100 GPU, summing to 20 s.", "r²SCAN+U relaxation (48 atoms, 36 k-points, spin-polarised, 5 steps): 99 s on 4 vCPUs (AMD EPYC 9R45).", "r²SCAN+U single point with band energies, 2 runs (48 atoms, 96 k-points, spin-polarised): 70 s (bands at 11 k-points) and 3.1 min (bands at 112 k-points) on 16 vCPUs.", "r²SCAN+U single point with band energies (48 atoms, 96 k-points, bands at 32 k-points, spin-polarised): 6 s on one H100 GPU.", "Together these used 6.9 vCPU-hours and 26 s of an H100."]}}